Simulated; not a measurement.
{"formula": "BaMgAu2", "space_group": "R-3m", "property": "relaxed structure and formation energy", "method": {"name": "r²SCAN", "program": "dft", "known_error": "On alloys and other crystals with few anions or none in our tests, it missed measured formation enthalpies by 0.05 eV per atom and volumes by 1.5% on average. Its competing phases and elements may have used any of our builds. Put on one zero, their energies agreed within 0.13 meV per atom in nine of ten, but about one magnetic run in fifty ended in another state."}, "notes": ["A learned potential took the relaxation's first steps, and DFT finished it. No distortion of lower symmetry was looked for, except any that an order of spins or orbitals brings, so the crystal may be unstable against one.", "The values with spin–orbit coupling rest on a further run, with no atom moved. All the others leave it out.", "The hull is built from a list of measured and predicted phases of these elements, in the same method. Most of those were relaxed by a learned potential and then loosely by DFT, which in a few left the potential's cell as it was.", "In our tests the cohesive energies of 22 transition metals missed by 0.4 eV per atom on average, and a compound carries its elements' errors in proportion.", "The states at the Fermi level are averaged over about 0.1 eV.", "The formation energy is relative to bcc Ba, hcp Mg and fcc Au."], "structure": {"cell": {"a": 4.718, "c": 16.782}, "sites": [["Ba", "3a", 0, 0, 0], ["Mg", "3b", 0, 0, 0.5], ["Au", "6c", 0, 0, 0.2023]], "relaxed_in": "r²SCAN", "before_relaxation": {"source": "a calculated one from the Alexandria database", "space_group": "R-3m", "cell": {"a": 4.785, "c": 16.709}, "sites": [["Ba", "3a", 0, 0, 0], ["Mg", "3b", 0, 0, 0.5], ["Au", "6c", 0, 0, 0.2037]]}}, "values": {"formation_energy_eV_per_atom": -0.71, "energy_above_hull_meV_per_atom": 18, "cohesive_energy_eV_per_atom": 3.36, "band_gap_eV": 0.0, "states_at_fermi_level_per_eV_per_atom": 0.5, "unenhanced_sommerfeld_coefficient_mJ_per_K2_per_mol_of_atoms": 1.17, "density_g_per_cm3": 8.55, "volume_Å3_per_atom": 26.96, "magnetic_order": "none", "formation_energy_with_spin_orbit_eV_per_atom": -0.713, "band_gap_with_spin_orbit_eV": 0.0, "states_at_fermi_level_with_spin_orbit_per_eV_per_atom": 0.52, "dimensions_of_bonding": 3, "is_polar": false, "nearest_neighbours_Å": {"Mg–Au": 2.79, "Ba–Au": 3.4}, "neighbours": {"Ba": "8 Au (2 at 3.40 and 6 at 3.50 Å) and 6 Mg at 3.90 Å", "Mg": "6 Au at 2.79 Å and 6 Ba at 3.90 Å [icosahedron]", "Au": "3 Mg at 2.79 Å, 3 Au at 2.98 Å and 4 Ba (1 at 3.40 and 3 at 3.50 Å)"}, "lowest_mixture_of_other_formulas": [{"formula": "BaMg2Au2", "space_group": "I4/mmm", "share_of_atoms": 0.625, "formation_energy_eV_per_atom": -0.65, "structure_is_from": "OQMD"}, {"formula": "BaAu2", "space_group": "P6/mmm", "share_of_atoms": 0.375, "formation_energy_eV_per_atom": -0.816, "structure_is_from": "the Materials Project"}], "energy_above_that_mixture_meV_per_atom": 2}, "notes_on_the_results": {"notes": ["The crystal lies 18 meV per atom above another structure of this formula, one built by analogy with a form of BaAu₂Cd, in space group Pnma. That structure has a formation energy of −0.728 eV per atom and 26.6 Å³ per atom, and is listed with 16 atoms in its primitive cell. On its own mesh of k-points, that structure's gap is zero in r²SCAN.", "The relaxed crystal is itself among the listed phases, one from Alexandria.", "No lower state came from starting with parallel spins."]}, "run_times": {"relaxation_and_ground_state": ["The learned potential PET-MAD, first guess at the structure, which DFT may not use (4 atoms): 10 s on 4 vCPUs (AMD EPYC).", "r²SCAN single point, 4 runs (4 atoms): from 6 s (320 k-points, light settings) to 10 s (320 k-points, spin-polarised, light settings) on 4 vCPUs (AMD EPYC), summing to 31 s.", "r²SCAN relaxation (4 atoms, 432 k-points, 4 steps): 11 s on 4 vCPUs (AMD EPYC).", "r²SCAN relaxation (4 atoms, 1,960 k-points, 4 steps): 11 s on 16 vCPUs (AMD EPYC).", "r²SCAN single point with band energies (4 atoms, 500 k-points, bands at 208 k-points): 12 s on 4 vCPUs (AMD EPYC).", "r²SCAN single point with density of states (4 atoms, 1,600 k-points): 19 s on 4 vCPUs (AMD EPYC).", "r²SCAN+SOC single point with density of states (4 atoms, 1,600 k-points): 23 s on 16 vCPUs (AMD EPYC).", "Together these used 15 vCPU-minutes."]}}